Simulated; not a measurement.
{"formula": "AgAlTeSe", "space_group": "I2_12_12_1", "property": "electric field gradients and quadrupole couplings", "method": {"name": "r²SCAN+rVV10", "program": "dft", "known_error": "In our tests on 74 crystals, 83 quadrupole couplings of various elements lay typically 10% from the measured ones, and within 25% four times in five, though small ones can be far off."}, "notes": ["The gradients are for atoms at rest. Vzz is the tensor's principal value of largest size. A coupling is the size of eQVzz/h, for the isotope's tabulated quadrupole moment Q (Stone, IAEA, INDC(NDS)-0833, 2021).", "Spin–orbit coupling is left out, which can move the gradients at and beside Te. In our tests it moved some heavy elements' by next to nothing, and Bi's in Bi₂Se₃ by over half.", "The remaining notes are on the crystal's structure and ground state.", "r²SCAN+rVV10 puts Cu's and Ag's filled d levels too high, so such a compound's gap is typically 0.6 to 1.1 eV too narrow, and can close.", "With spin–orbit coupling a gap in r²SCAN+rVV10 is usually too narrow, so it needn't be nearer the real one than the gap without."], "caution": "Some of these results are doubtful; see the notes after them.", "values": {"sites": {"Ag": {"Vzz_1e21_V_per_m2": 3.78, "asymmetry": 0.42}, "Al": {"Vzz_1e21_V_per_m2": -0.166, "asymmetry": 0.87, "Vzz_axis": "at 37° to its shortest bond (to Se)", "isotope": "27Al", "quadrupole_coupling_size_MHz": 0.587, "highest_NQR_line_MHz": 0.158}, "Te": {"Vzz_1e21_V_per_m2": 16.8, "asymmetry": 0.8}, "Se": {"Vzz_1e21_V_per_m2": -14.1, "asymmetry": 0.51}}}, "structure": {"cell": {"a": 6.078, "b": 6.281, "c": 11.382}, "sites": [["Ag", "4c", 0, 0.25, 0.1107], ["Al", "4c", 0, 0.25, 0.6164], ["Te", "4a", 0.7328, 0, 0.25], ["Se", "4b", 0.25, 0.9593, 0]], "relaxed_in": "r²SCAN+rVV10", "starting_structure": "a calculated one, made by putting other elements into a structure from the Materials Project or the Crystallography Open Database and relaxing it with the learned potential PET-OMat"}, "ground_state": {"method": "r²SCAN+rVV10", "program": "dft", "energy_above_hull_meV_per_atom": 27, "magnetic_order": "none"}, "notes_on_the_results": {"notes": ["By Löwdin's projections, Al's p orbital along the axis of Vzz holds 0.56 electrons, and the two across it 0.59 each on average. These counts move charge from anions to cations, so they compare only between sites with like neighbours, and to about 0.03 electron. In our tests an imbalance of under 0.2 electron followed the gradient poorly.", "Where the asymmetry is near 1, Vzz's sign and axis say little."]}, "run_times": {"this_property": ["r²SCAN+rVV10 single point with electric field gradients (8 atoms, 180 k-points): 28 s on 4 vCPUs (AMD EPYC).", "r²SCAN+rVV10 single point (8 atoms, 180 k-points): 32 s on 4 vCPUs (AMD EPYC).", "Together these used 4.0 vCPU-minutes."]}}